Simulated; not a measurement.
{"formula": "V4O5F7", "space_group": "P1", "property": "electric field gradients and quadrupole couplings", "method": {"name": "r²SCAN+U (U = 1 eV on V)", "program": "dft", "known_error": "In our tests on 74 crystals, none a known magnet or with a U, 83 quadrupole couplings lay typically 10% from the measured ones, but small ones can be far off, and in four salts with nearly degenerate d orbitals Fe's Mössbauer splittings were mostly 1.6 to 3 times too large."}, "notes": ["The gradients are for atoms at rest. Vzz is the tensor's principal value of largest size. A coupling is the size of eQVzz/h, for the isotope's tabulated quadrupole moment Q (Stone, IAEA, INDC(NDS)-0833, 2021). A site's number counts its element's sites in the structure's order.", "The gradients are those of the magnetic state, whose order, uneven filling of the orbitals or slight distortion can give a site a gradient or an asymmetry that the structure's symmetry forbids. Where it makes a site's atoms differ, the largest is given. An NQR line leaves out the hyperfine field of that order, which would split it.", "The remaining notes are on the crystal's structure and ground state.", "In our tests on five chlorides and bromides, the gap in r²SCAN with a U was up to 1.5 eV too narrow. We have tested no fluoride, whose gap may be several eV too narrow.", "r²SCAN+U can choose the wrong magnetic order, or give one to a crystal that really has none.", "A U can give moments to a compound with one d electron that really has none, as it does the metal SrVO₃, and VO₂, whose ions really pair."], "caution": "Some of these results are doubtful; see the notes after them.", "structure": {"cell": {"a": 5.159, "b": 5.334, "c": 7.263, "alpha": 91.86, "beta": 89.89, "gamma": 89.82}, "sites": [["V", "1a", 0, 0, 0], ["V", "1a", 0.0769, 0.0766, 0.498], ["V", "1a", 0.4835, 0.5096, 0.9906], ["V", "1a", 0.564, 0.5851, 0.5148], ["O", "1a", 0.2548, 0.3188, 0.0437], ["O", "1a", 0.3182, 0.2582, 0.4625], ["O", "1a", 0.4469, 0.5431, 0.764], ["O", "1a", 0.7501, 0.8244, 0.5457], ["O", "1a", 0.8165, 0.7608, 0.9689], ["F", "1a", 0.1412, 0.0232, 0.756], ["F", "1a", 0.2463, 0.7557, 0.4488], ["F", "1a", 0.3173, 0.818, 0.063], ["F", "1a", 0.622, 0.5334, 0.2497], ["F", "1a", 0.75, 0.2627, 0.953], ["F", "1a", 0.8212, 0.3281, 0.5641], ["F", "1a", 0.9265, 0.0624, 0.2562]], "relaxed_in": "r²SCAN+U (U = 1 eV on V)", "starting_structure": "a calculated one from the Materials Project"}, "values": {"sites": {"V1": {"Vzz_1e21_V_per_m2": -2.08, "asymmetry": 0.26, "Vzz_axis": "at 86° to its shortest bond (to O)", "isotope": "51V", "quadrupole_coupling_size_MHz": 2.62, "highest_NQR_line_MHz": 0.557}, "V2": {"Vzz_1e21_V_per_m2": 2.31, "asymmetry": 0.31, "Vzz_axis": "towards a neighbouring O", "isotope": "51V", "quadrupole_coupling_size_MHz": 2.91, "highest_NQR_line_MHz": 0.618}, "V3": {"Vzz_1e21_V_per_m2": -7.48, "asymmetry": 0.94, "Vzz_axis": "at 46° to its shortest bond (to O)", "isotope": "51V", "quadrupole_coupling_size_MHz": 9.41, "highest_NQR_line_MHz": 1.83}, "V4": {"Vzz_1e21_V_per_m2": -2.45, "asymmetry": 0.33, "Vzz_axis": "at 82° to its shortest bond (to O)", "isotope": "51V", "quadrupole_coupling_size_MHz": 3.08, "highest_NQR_line_MHz": 0.652}, "O1": {"Vzz_1e21_V_per_m2": -3.73, "asymmetry": 0.65, "isotope": "17O", "quadrupole_coupling_size_MHz": 2.31, "highest_NQR_line_MHz": 0.647}, "O2": {"Vzz_1e21_V_per_m2": -0.93, "asymmetry": 0.38, "isotope": "17O", "quadrupole_coupling_size_MHz": 0.573, "highest_NQR_line_MHz": 0.167}, "O3": {"Vzz_1e21_V_per_m2": -5.22, "asymmetry": 0.15, "isotope": "17O", "quadrupole_coupling_size_MHz": 3.23, "highest_NQR_line_MHz": 0.965}, "O4": {"Vzz_1e21_V_per_m2": -0.72, "asymmetry": 0.93, "isotope": "17O", "quadrupole_coupling_size_MHz": 0.448, "highest_NQR_line_MHz": 0.12}, "O5": {"Vzz_1e21_V_per_m2": -0.93, "asymmetry": 0.86, "isotope": "17O", "quadrupole_coupling_size_MHz": 0.577, "highest_NQR_line_MHz": 0.156}, "F1": {"Vzz_1e21_V_per_m2": 11.5, "asymmetry": 0.2}, "F2": {"Vzz_1e21_V_per_m2": 11.2, "asymmetry": 0.36}, "F3": {"Vzz_1e21_V_per_m2": 11.8, "asymmetry": 0.39}, "F4": {"Vzz_1e21_V_per_m2": 12.0, "asymmetry": 0.14}, "F5": {"Vzz_1e21_V_per_m2": 13.8, "asymmetry": 0.09}, "F6": {"Vzz_1e21_V_per_m2": 12.5, "asymmetry": 0.03}, "F7": {"Vzz_1e21_V_per_m2": 11.4, "asymmetry": 0.23}}}, "ground_state": {"method": "r²SCAN+U", "program": "dft", "energy_above_hull_meV_per_atom": 28, "magnetic_order": "ferrimagnetic", "kind_of_order_is_decided_in_this_method": false}, "notes_on_the_results": {"notes": ["By Löwdin's projections, V2's d orbitals hold 3.11 electrons, and dxy + dx²−y² − (dxz + dyz)/2 − dz² is +0.26, with z along the axis of Vzz; V3's d orbitals hold 3.11 electrons, and dxy + dx²−y² − (dxz + dyz)/2 − dz² is −0.25, with z along the axis of Vzz; V4's d orbitals hold 3.12 electrons, and dxy + dx²−y² − (dxz + dyz)/2 − dz² is −0.16, with z along the axis of Vzz. These counts move charge from anions to cations, so they compare only between sites with like neighbours, and to about 0.03 electron. A positive imbalance makes Vzz more positive, but uneven p orbitals, which aren't counted, often outweigh it.", "Where the asymmetry is near 1, Vzz's sign and axis say little.", "The remaining notes are on the crystal's structure and ground state.", "Another structure of this formula, one from the Materials Project in space group P1 too but with its atoms arranged differently, lies 23 meV per atom below the crystal.", "The magnetic order is undecided, since the lowest states are too close to rank with confidence.", "The gap depends on the order: in r²SCAN+U and on the same k-points, another state, with opposed spins and no net moment, has a gap that is 0.07 eV wider.", "The electrons with a U may settle in several states, and this is the lowest that a search found in this cell."]}, "run_times": {"this_property": ["r²SCAN+U single point with electric field gradients (16 atoms, 192 k-points, spin-polarised): 58 s on 16 vCPUs (Intel Xeon).", "r²SCAN+U single point (16 atoms, 192 k-points, spin-polarised): 1.8 min on 16 vCPUs (Intel Xeon).", "Together these used 43 vCPU-minutes."]}}